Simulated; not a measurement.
{"formula": "Pt2Cu2Ge", "space_group": "R-3m", "property": "Bader charges", "method": {"name": "r²SCAN, with Bader's analysis of the density", "program": "our DFT code", "known_error": "In our tests on over 100 crystals, our DFT code's and VASP's mean charges of an element differed by 0.01 e in the median, and by about 0.3 e at most, in perchlorates, where our DFT code's match a calculation with all the electrons."}, "notes": ["A Bader charge is not an oxidation state: in a salt it's usually smaller, and in an alloy it also counts how the atoms share the space.", "Our own script averages the atoms' charges, and gives any maximum of the density on a bond between two like atoms of a non-metal or metalloid to those atoms.", "Electrons between the atoms, as in an electride, count as an atom's unless the density has a maximum there.", "The values leave out spin–orbit coupling."], "structure": {"cell": {"a": 4.132, "c": 13.924}, "sites": [["Pt", "6c", 0, 0, 0.3968], ["Cu", "6c", 0, 0, 0.1818], ["Ge", "3a", 0, 0, 0]], "relaxed_in": "r²SCAN", "starting_structure": "a calculated one from the Alexandria database"}, "values": {"mean_charges_e": {"Pt": -0.58, "Cu": 0.24, "Ge": 0.69}, "mean_basin_volumes_Å3": {"Pt": 17.8, "Cu": 10.8, "Ge": 11.6}}, "ground_state": {"method": "r²SCAN", "program": "our DFT code", "energy_above_hull_meV_per_atom": 51, "magnetic_order": "none"}, "run_times": {"this_property": ["Our DFT code, r²SCAN single point with Bader charges (5 atoms, 1,600 k-points): 20 s on 4 vCPUs (AMD EPYC)."]}}